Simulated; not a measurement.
{"formula": "AlN", "space_group": "P6_3mc", "property": "point defect", "of": {"defect": "interstitial W"}, "method": {"name": "DD-RSH-CAM supercell at one k-point, with the atoms relaxed from where r²SCAN left them after a search in PBEsol, and corrected for its size, with r²SCAN's changes of energy in a larger supercell of 156 atoms", "program": "VASP 6.6.1, with our DFT code for the band gap and the permittivities, and pydefect 0.10.1 for the correction", "known_error": "Only four levels of V to Ni in semiconductors were checked, which were 0.5 eV from measured ones on average and up to 1.2; those tests had no larger supercell, no relaxation in the hybrid and no 4d or 5d guest. This method failed a later check on impurities of many sorts, though it would have passed without the cases in Ge. It missed 6 of 24 measured levels, and we allowed at most a fifth. With each missed one put at a band edge, it was off by 19% of the gap on average, and a guess of mid-gap by 28%. That leaves out 82 more, which it hadn't settled or hadn't been run for. Of the 17 in hosts other than Ge it missed 3, and was off by 14%, against that guess's 25%."}, "notes": ["Charges from +6 to 0 were calculated, in a supercell of 64 atoms whose images lie 9.6 Å apart. There, at one mean-value k-point, away from Γ, VASP relaxed 20 defect structures with PBEsol, and then, with r²SCAN, the best at each charge that the defect held. A relaxation stops, often at its first step in the second functional, once it is predicted to gain under 4 meV more in the first or 8 meV in the second, and that gain is counted. One that runs out of steps may have up to 50 meV left. The size correction (after Kumagai and Oba) uses a static permittivity of 7.7 to 9.1 by axis.", "Each charge's spin was chosen at a k-point that splits degenerate levels, and in PBEsol unless another came close there, so a higher one may be the true one. Only its likeliest places were calculated, so a lower one may have been missed. Only the nearest neighbours are listed, so longer bonds may be left out.", "Spin–orbit coupling is left out, though it is strong in the 5d shell of W, so any level or spin that involves that shell is less sure.", "The remaining notes are on the crystal's structure and ground state.", "The gap in r²SCAN is typically 20 to 30% too narrow, by our tests."], "caution": "Some of these results are doubtful; see the notes after them.", "values": {"host_band_gap_eV": 6.47, "stable_charges": [5, 4, 3, 2, 1, 0], "further_charges_may_be_stable": true, "transition_levels": [{"charges": "+5/+4", "above_valence_band_eV": 0.64, "below_conduction_band_eV": 5.83}, {"charges": "+4/+3", "above_valence_band_eV": 1.67, "below_conduction_band_eV": 4.8}, {"charges": "+3/+2", "above_valence_band_eV": 2.52, "below_conduction_band_eV": 3.95}, {"charges": "+2/+1", "above_valence_band_eV": 3.59, "below_conduction_band_eV": 2.88}, {"charges": "+1/0", "above_valence_band_eV": 4.5, "below_conduction_band_eV": 1.97}], "capture_of_a_carrier": {"charge_before": 1, "captures": "hole", "zero_phonon_line_eV": 3.59, "relaxation_energy_eV": 0.65, "mean_phonon_energy_meV": 89, "huang_rhys_factor": null, "classical_barrier_to_nonradiative_capture_eV": 3.32, "emission_peak_if_radiative_eV": 2.94, "emission_width_at_300_K_eV": 0.58}}, "structure": {"cell": {"a": 3.107, "c": 4.979}, "sites": [["Al", "2b", "1/3", "2/3", 0], ["N", "2b", "1/3", "2/3", 0.3816]], "relaxed_in": "r²SCAN", "starting_structure": "a measured one from the Crystallography Open Database"}, "ground_state": {"method": "r²SCAN", "program": "our DFT code", "energy_above_hull_meV_per_atom": 0, "magnetic_order": "none"}, "notes_on_the_results": {"notes": ["VASP then relaxed the perfect cell and seven of the defect's structures in DD-RSH-CAM, on the same lattice. The perfect cell's atoms hardly moved. The valence-band top is the perfect cell's highest level, moved by r²SCAN's step from its k-point to the true top, and the gap of 6.5 eV is DD-RSH-CAM's by our DFT code. DD-RSH-CAM's share of exact exchange falls from 100% at short range to 24% at long range, which is the inverse of the crystal's electronic permittivity, and is half way between at 0.3 Å.", "With r²SCAN, VASP also relaxed the states that are stable or nearly so in a larger supercell, of 156 atoms whose images lie 12.3 Å apart, and corrected them likewise. That changed their energies by −0.65 eV at +5, −0.45 eV at +4, −0.24 eV at +3, −0.10 eV at +2, −0.02 eV at +1 and −0.07 eV at 0. DD-RSH-CAM wasn't run in that cell, and its energies at those charges are given the same changes. A still larger cell might move a level by up to as much again, either way.", "As the Fermi level rises through the gap, the defect's charge goes from +5 to +4, then +3, then +2, then +1, then 0. (+5/+4) lies 0.64 eV above the valence-band top and 5.83 eV below the conduction-band bottom. (+4/+3) lies 1.67 eV above the valence-band top and 4.80 eV below the conduction-band bottom. (+3/+2) lies 2.52 eV above the valence-band top and 3.95 eV below the conduction-band bottom. (+2/+1) lies 3.59 eV above the valence-band top and 2.88 eV below the conduction-band bottom. (+1/0) lies 4.50 eV above the valence-band top and 1.97 eV below the conduction-band bottom. No negative state was found to be stable in the gap.", "Counting from the valence-band top, the study from r²SCAN's energies, in HSE06's gap of 5.6 eV, has (+5/+4) at 0.30 eV; (+4/+3) at 1.19 eV; (+3/+2) at 2.21 eV; (+2/+1) at 3.02 eV; (+1/0) at 3.93 eV. That puts (+5/+4) 5.30 eV, (+4/+3) 4.41 eV, (+3/+2) 3.39 eV, (+2/+1) 2.58 eV and (+1/0) 1.67 eV below HSE06's conduction-band bottom.", "At a charge of +4, it has 5 N at 1.79 to 2.18 Å, and one Al atom has moved 1.0 Å away from it. At a charge of +3, with one unpaired electron and 83% of the atoms' spin on one W, it has 5 N at 1.93 to 2.22 Å, and one Al atom has moved 0.9 Å away from it. At a charge of +5, with one unpaired electron and 81% of the atoms' spin on one W, it has 5 N at 1.78 to 2.14 Å, and one Al atom has moved 1.0 Å away from it. At a charge of +2, with two unpaired electrons and 86% of the atoms' spin on one W, it has 6 N at 2.07 to 2.36 Å and 3 Al at 2.36 Å, and one Al atom has moved 0.9 Å away from it. At a charge of +1, with one unpaired electron and 86% of the atoms' spin on one W, it has 6 N at 2.18 to 2.37 Å and 6 Al at 2.31 to 2.64 Å, and one Al atom has moved 0.8 Å away from it.", "The defect's own relaxation in DD-RSH-CAM gained 0.04 eV at +6, 0.04 eV at +5, 0.03 eV at +4, 0.01 eV at +3, 0.01 eV at +2, 0.02 eV at +1 and 0.01 eV at 0.", "At a charge of +1 the defect can capture a hole from the valence-band top, which frees 3.59 eV. The atoms then move, by 8.0 amu^½ Å in mass-weighted distance, and give 0.65 eV to phonons, so the emission peaks at 2.94 eV. Of that relaxation, 0.25 eV is the correction for the cell's size, mostly for the ions' polarisation beyond it. The motion and its forces are only those within the cell. By the forces that set off that motion, the phonons' mean energy is 89 meV, and so the Huang–Rhys factor is 7.4. That makes the band 0.57 eV wide at half its height in the cold, and 0.58 eV at 300 K. The two states' parabolas cross 3.3 eV up, which is the classical barrier to capture without light. Any error in DD-RSH-CAM's gap passes into these energies. Stiff modes rule the phonons' mean energy, and far softer ones the atoms' motion, so that Huang–Rhys factor can't be trusted. This isn't the light of a transition within W's own d or f shells, which wasn't calculated. This hybrid's light wasn't checked against measurement.", "Where W has a partly filled d or f shell, its levels are less sure, since its starting structures and spins come from semilocal functionals, and a hybrid too can misplace such a shell. No run was made at a negative charge, since the search stops where PBEsol shows no level of the defect's own for more electrons, so such a state isn't ruled out. At a charge of +5 the correction for the cell's size is 7.9 eV. It takes the charge as a point, and hasn't been tested here at so high a charge, so what rests on that state is less sure than usual.", "In r²SCAN another spin lay about as low at a charge of +3 and +2. The hybrid may not have been run with that spin, so such a charge may be more stable than it seems here.", "The functionals r²SCAN, HSE06 and DD-RSH-CAM agree that this defect can turn positive (a donor level), and that it is stable at a charge of +5, +4, +3, +2, +1 and 0. A level counts here however deep it is, and needn't dope the crystal. Further charges may be stable in each. Of the levels that can be compared, (+5/+4) differs most: r²SCAN, HSE06 and DD-RSH-CAM put it 5%, 2% and 10% of the way up their gaps, and differ by 8% of the gap. These results aren't independent: each hybrid starts from r²SCAN's structures and spins and tries no other charge, and r²SCAN takes HSE06's band edges.", "Across a series of dopants between the atoms in this crystal, r²SCAN, HSE06 and DD-RSH-CAM mostly agree on the trend of the levels that all three give as values. Among 12 dopants, 110 pairs of those levels have the same charges and lie at least 5% of the gap apart in some functional, and all three put 99 of these pairs in the same order. That leaves out any level that one of them doesn't settle, on which they may agree less. On whether a dopant can turn positive, negative, both or neither anywhere in the gap, they agree for 7 of the 10 whose stable charges all three give.", "The remaining notes are on the crystal's structure and ground state.", "Only estimates put some other structures of this formula higher, so one may still be lower. They rest partly on a stored DFT result in our DFT code's r²SCAN, and partly on structures that a learned potential relaxed, and DFT didn't."]}, "run_times": {"this_property": ["Our DFT code, r²SCAN DFPT permittivity and Born charges with their ground state (4 atoms, 320 k-points, further k-points of its own for the field's response): 12 s on 4 vCPUs (Intel Xeon).", "Our DFT code, RPA@r²SCAN dielectric matrix at one q-point with its ground state (4 atoms, 18 k-points, 374 empty bands, 150 eV screening cutoff): 3 s on 4 vCPUs (AMD EPYC).", "Our DFT code, DD-RSH-CAM single point (4 atoms, 144 k-points): 3 s on 16 vCPUs (AMD EPYC).", "Our DFT code, r²SCAN single point (4 atoms, 320 k-points): 4 s on 4 vCPUs (AMD EPYC).", "Our DFT code, HSE06 single point (4 atoms, 144 k-points): 3 s on 16 vCPUs (AMD EPYC).", "Our DFT code, r²SCAN single point with band energies (4 atoms, 600 k-points, bands at 4 k-points): 4 s on 4 vCPUs (AMD EPYC).", "Our DFT code, r²SCAN DFPT Γ-point phonons, permittivity and Born charges with their ground state (4 atoms, 320 k-points, further k-points of its own for the field's response): 8 s on 4 vCPUs (Intel Xeon).", "pydefect, finite-size charge corrections, 39 runs: 1 to 3 s each on 4 vCPUs, summing to 91 s.", "Its runs, timed or not, include those on the perfect crystal, and the semilocal search for the defect's structures."]}}